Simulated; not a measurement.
{"formula": "KAcSiSe4", "space_group": "P2_1/m", "property": "electric field gradients and quadrupole couplings", "method": {"name": "r²SCAN+rVV10", "program": "dft", "known_error": "In our tests on 74 crystals, 83 quadrupole couplings of various elements lay typically 10% from the measured ones, and within 25% four times in five, though small ones can be far off."}, "notes": ["The gradients are for atoms at rest. Vzz is the tensor's principal value of largest size. A coupling is the size of eQVzz/h, for the isotope's tabulated quadrupole moment Q (Stone, IAEA, INDC(NDS)-0833, 2021). A site's number counts its element's sites in the structure's order.", "We haven't compared a gradient at Ac with measurement, so the known error doesn't cover it.", "The values leave out spin–orbit coupling.", "The remaining notes are on the crystal's structure and ground state.", "The gap in r²SCAN+rVV10 is typically 20 to 30% too narrow, by our tests."], "caution": "Some of these results are doubtful; see the notes after them.", "values": {"sites": {"K": {"Vzz_1e21_V_per_m2": 0.74, "asymmetry": 0.7, "Vzz_axis": "at 65° to its shortest bond (to Se)", "isotope": "39K", "quadrupole_coupling_size_MHz": 1.08, "highest_NQR_line_MHz": 0.58}, "Ac": {"Vzz_1e21_V_per_m2": -17.5, "asymmetry": 0.71}, "Si": {"Vzz_1e21_V_per_m2": 1.02, "asymmetry": 0.97}, "Se1": {"Vzz_1e21_V_per_m2": 22.2, "asymmetry": 0.11}, "Se2": {"Vzz_1e21_V_per_m2": 27.2, "asymmetry": 0.04}, "Se3": {"Vzz_1e21_V_per_m2": 22.7, "asymmetry": 0.06}}}, "structure": {"cell": {"a": 6.932, "b": 6.962, "c": 9.009, "beta": 107.52}, "sites": [["K", "2e", 0.224, 0.25, 0.4318], ["Ac", "2e", 0.2675, 0.25, 0.9474], ["Si", "2e", 0.7064, 0.25, 0.8017], ["Se", "2e", 0.8801, 0.25, 0.0627], ["Se", "2e", 0.9043, 0.25, 0.6454], ["Se", "4f", 0.4943, 0.5056, 0.757]], "relaxed_in": "r²SCAN+rVV10", "starting_structure": "a calculated one from the Alexandria database"}, "ground_state": {"method": "r²SCAN+rVV10", "program": "dft", "energy_above_hull_meV_per_atom": 0, "magnetic_order": "none"}, "notes_on_the_results": {"notes": ["Where the asymmetry is near 1, Vzz's sign and axis say little."]}, "run_times": {"this_property": ["r²SCAN+rVV10 single point with electric field gradients (14 atoms, 96 k-points): 19 s on 16 vCPUs (Intel Xeon)."]}}